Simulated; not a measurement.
{"formula": "TlCu2MnCl8", "space_group": "P-1", "property": "band gap", "method": {"name": "HSE06, without phonons or spin–orbit coupling, but for the values that name the coupling", "program": "dft", "known_error": "In our tests on 44 magnetic insulators of 3d metals, HSE06 missed the measured gap, mostly an edge of absorption, by 0.7 eV on average, and was usually too wide."}, "notes": ["Whether the gap is direct is judged in the zone of the magnetic cell, which is twice as large as the crystal's primitive cell and folds its bands.", "HSE06 can hold up moments and open a false gap in a compound that is really a metal, as many with one d electron or a mixed valence are.", "That is with the moments along c, and is only an estimate, since a magnet's band edges may be other states in the two methods.", "The remaining notes are on the crystal's structure and ground state.", "r²SCAN binds monovalent Cu in halides too weakly against divalent Cu and the metal, by 0.3 to 0.5 eV for each Cu atom in our tests against measurement. So it makes the real CuCl, CuBr and CuI unstable, and halides with less Cu too stable.", "r²SCAN+U+rVV10 can choose the wrong magnetic order, or give one to a crystal that really has none."], "caution": "The crystal's structure or ground state is in some doubt; see the notes after the results.", "values": {"band_gap_eV": 1.61, "gap_type": "indirect", "least_direct_gap_eV": 1.71, "band_gap_with_spin_orbit_eV": 1.61, "sizes_of_the_largest_moments_within_atomic_spheres_μB": {"Mn": 3.73, "Cu": 0.67, "Cl": 0.14}}, "structure": {"cell": {"a": 5.795, "b": 6.274, "c": 8.512, "alpha": 72.37, "beta": 77.05, "gamma": 85.3}, "sites": [["Tl", "1a", 0, 0, 0], ["Cu", "2i", 0.5465, 0.5028, 0.7963], ["Mn", "1g", 0, 0.5, 0.5], ["Cl", "2i", 0.1337, 0.5148, 0.7667], ["Cl", "2i", 0.2688, 0.7676, 0.3278], ["Cl", "2i", 0.2916, 0.2377, 0.4541], ["Cl", "2i", 0.4805, 0.2409, 0.056]], "relaxed_in": "r²SCAN+U+rVV10 (U = 1.7 eV on Mn)", "starting_structure": "a calculated one from the Alexandria database"}, "ground_state": {"method": "r²SCAN+U+rVV10", "program": "dft", "energy_above_hull_meV_per_atom": 79, "band_gap_eV": 0.39, "band_gap_with_spin_orbit_eV": 0.39, "magnetic_order": "antiferromagnetic"}, "notes_on_the_results": {"notes": ["Spin–orbit coupling doesn't change the gap in r²SCAN+U+rVV10 on this structure, and so is taken not to change HSE06's.", "The coupling changes the ground state's gap by at most a third, and on average narrows its direct gaps by under a third of the least one, so the bands are taken not to be inverted by it.", "The remaining notes are on the crystal's structure and ground state.", "The crystal's relaxation moved far from the starting structure."]}, "run_times": {"this_property": ["HSE06 single point with band energies (24 atoms, 18 k-points, bands at 8 k-points, spin-polarised): 76 s on 32 vCPUs (Intel Xeon)."]}}